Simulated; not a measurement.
{"formula": "Zn4InGaO7", "space_group": "P6_3/mmc", "property": "vacancy", "of": {"defect": "Zn vacancy", "site": ["Zn", "4e", 0, 0, 0.1713], "charge": 0}, "method": {"name": "r²SCAN supercell, relaxed in a fixed cell", "program": "dft", "known_error": "In 25 pure metals the vacancy's energy was 0.3 eV from the measured one on average and up to 1.1 eV off, and five vacancies other than O's in compounds with a gap were 0.2 to 1.1 eV too low; no alloy or metallic compound was checked, and of magnetic compounds only two oxides, whose O vacancies were 0.3 and 0.9 eV too high."}, "notes": ["It is in a supercell of 182 atoms that repeats every 8.7 Å.", "In the compound the chemical potential of Zn is at most its element's, and wherever it is lower, the vacancy costs less by as much.", "Only the neutral defect was calculated, though in a crystal with a gap a charged one may cost less.", "An element's sites are numbered in the order in which the structure lists them.", "The remaining notes are on the crystal's structure and ground state.", "The gap of an oxide of Zn, Cd, In or tetravalent Sn in r²SCAN is often half the real one."], "caution": "Some of these results are doubtful; see the notes after them.", "values": {"formation_energy_with_its_atom_put_in_its_element_eV": 6.39, "the_same_with_no_atom_moved_eV": 6.88, "element_as": "hcp Zn (space group P6_3/mmc)", "change_of_net_moment_muB": null}, "structure": {"cell": {"a": 3.279, "c": 32.833}, "sites": [["Zn", "4e", 0, 0, 0.1713], ["Zn", "4f", "1/3", "2/3", 0.0928], ["In", "2a", 0, 0, 0], ["Ga", "2c", "1/3", "2/3", 0.25], ["O", "2b", 0, 0, 0.25], ["O", "4e", 0, 0, 0.1114], ["O", "4f", "1/3", "2/3", 0.0331], ["O", "4f", "1/3", "2/3", 0.19]], "relaxed_in": "r²SCAN", "starting_structure": "a calculated one from the Materials Project"}, "ground_state": {"method": "r²SCAN", "program": "dft", "energy_above_hull_meV_per_atom": 13, "magnetic_order": "none"}, "notes_on_the_results": {"notes": ["Of the sites that DFT relaxed, the cheapest is Zn1.", "Relaxing moves the nearest atoms: 4 O by 0.18 Å outwards on average.", "It has a moment of 1.66 μB. This cell's electrons don't divide between the spins in whole numbers, as a lone defect's would, so its moment is unsure. The crystal's gap in r²SCAN is 1.54 eV, and the vacancy leaves 2.0 empty states about 0.1 eV above the valence band.", "Many real oxides, nitrides and halides trap a hole on one or two anions beside a cation's vacancy, and a functional without exact exchange tends to spread it. So such a vacancy's empty levels may lie much deeper in the gap, and nothing here shows that it is a shallow acceptor.", "A learned potential (PET-OMat) gave DFT its first guesses, and found no other low minimum by pushing the atoms around this vacancy. Four further starting structures for DFT had a new bond between two of the vacancy's anions. Those gave no clearly lower form. Also relaxed: Zn2 from its first guess, 0.05 eV higher (its largest move is O's 0.28 Å); Zn1 from a starting structure with bonded anions, 0.64 eV higher (its largest move is O's 1.19 Å and its shortest new contact is O–O at 1.54 Å); Zn2 from a starting structure with bonded anions, 1.15 eV higher (its largest move is O's 0.95 Å, its shortest new contact is O–O at 1.50 Å and its highest filled level lies about 0.4 eV above the valence band); Zn1 from a starting structure with bonded anions, 1.29 eV higher; Zn2 from a starting structure with bonded anions, 1.30 eV higher."]}, "run_times": {"this_property": ["Choice of a supercell: 2 s on 16 vCPUs (AMD EPYC).", "The learned potential PET-OMat, relaxations of a supercell with a vacancy (181 atoms, 2 defect positions): 1.9 min on 16 vCPUs (AMD EPYC).", "r²SCAN relaxation in a fixed cell, 9 runs (9 k-points): from 1.9 min (182 atoms, 5 steps) to 6.2 min (181 atoms, 9 steps) on 16 vCPUs (AMD EPYC), summing to 37 min.", "r²SCAN single point, 21 runs: from 15 s (26 atoms, 63 k-points) to 9.1 min (181 atoms, 9 k-points, spin-polarised) on 16 vCPUs, summing to 97 min.", "Together these used 36 vCPU-hours.", "Its runs, timed or not, include those on the perfect crystal, but not any shared ones behind its element's energy."]}}